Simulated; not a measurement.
{"formula": "KNO3", "space_group": "R3m", "property": "Seebeck coefficient against doping and temperature", "of": {"carriers": "electrons"}, "method": {"name": "Boltzmann equation at a constant relaxation time, on HSE06's bands with spin–orbit coupling, as our own script fitted them to its levels and r²SCAN's", "program": "The DFT code and BoltzTraP2 26.3.1", "known_error": "In our only tests with gaps over 1 eV in r²SCAN, on three oxides and TiCoSb, whose gaps reach 2.2 eV, it fell short of all 14 measured coefficients, typically by a third."}, "notes": ["BoltzTraP2 interpolated the bands from 85 k-points that symmetry leaves distinct, and misses further points near the edges by about 1 meV.", "Each mass is that of one parabolic band with as many electrons and the same conductivity or Seebeck coefficient.", "The values without an axis are for grains of all orientations side by side.", "While one sign of carrier conducts, the coefficient depends on how the relaxation time changes with energy, and not on its length. The second set of values has scattering in proportion to the density of states, which in doped crystals missed measurements by more, nearly always falling short, and sometimes had the wrong sign.", "Doping only moves the Fermi level in the static crystal's bands, which is crude at 10²¹ per cm³. Phonon drag and polarons are left out, and whether the crystal can be so doped or so heated isn't calculated.", "The remaining notes are on the crystal's structure and ground state.", "The gap in r²SCAN is typically 20 to 30% too narrow, by our tests."], "caution": "Some of these results are doubtful; see the notes after them.", "structure": {"cell": {"a": 5.446, "c": 8.827}, "sites": [["K", "3a", 0, 0, 0], ["N", "3a", 0, 0, 0.4362], ["O", "9b", 0.1329, 0.8671, 0.4348]], "relaxed_in": "r²SCAN", "starting_structure": "a measured one from the Crystallography Open Database"}, "values": {"net_doping_per_cm3": [1e+18, 1e+19, 1e+20, 1e+21], "seebeck_coefficient_microvolt_per_K": {"300 K": [-635, -437, -243, -84], "600 K": [-721, -523, -326, -143], "900 K": [-768, -570, -372, -181]}, "seebeck_coefficient_with_scattering_by_density_of_states_microvolt_per_K": {"300 K": [-584, -387, -198, -52], "600 K": [-671, -472, -277, -97], "900 K": [-716, -518, -321, -130]}, "seebeck_coefficient_by_axis_microvolt_per_K": {"a": {"300 K": [-633, -435, -242, -81], "600 K": [-717, -519, -322, -138], "900 K": [-762, -563, -366, -174]}, "c": {"300 K": [-649, -451, -258, -99], "600 K": [-748, -550, -353, -171], "900 K": [-802, -604, -406, -215]}}, "conductivity_over_relaxation_time_1e18_per_ohm_m_s": {"300 K": [0.011, 0.11, 1.1, 9.8], "600 K": [0.0097, 0.097, 0.97, 9.0], "900 K": [0.0085, 0.085, 0.85, 7.8]}, "conductivity_over_relaxation_time_by_axis_1e18_per_ohm_m_s": {"a": {"300 K": [0.014, 0.14, 1.4, 13], "600 K": [0.013, 0.13, 1.3, 11], "900 K": [0.011, 0.11, 1.1, 9.8]}, "c": {"300 K": [0.0036, 0.036, 0.36, 3.9], "600 K": [0.0038, 0.039, 0.39, 4.0], "900 K": [0.0039, 0.039, 0.39, 3.9]}}, "fermi_level_above_the_conduction_band_bottom_eV": {"300 K": [-0.13, -0.07, 0.0, 0.11], "600 K": [-0.31, -0.19, -0.07, 0.09], "900 K": [-0.52, -0.34, -0.16, 0.05]}, "conductivity_mass_in_electron_masses": {"300 K": [2.6, 2.6, 2.7, 2.9], "600 K": [2.9, 2.9, 2.9, 3.1], "900 K": [3.3, 3.3, 3.3, 3.6]}, "seebeck_mass_in_electron_masses": {"300 K": [3.0, 3.0, 3.0, 2.9], "600 K": [2.9, 2.9, 2.9, 2.9], "900 K": [2.8, 2.8, 2.8, 2.7]}, "highest_power_factor_over_relaxation_time_1e10_W_per_m_K2_s": {"300 K": 7.9, "600 K": 19, "900 K": 26}, "doping_at_that_power_factor_per_cm3": {"300 K": 4e+20, "600 K": 8e+20, "900 K": 1e+21}, "seebeck_coefficient_at_that_power_factor_microvolt_per_K": {"300 K": -139, "600 K": -157, "900 K": -181}, "gap_of_these_bands_eV": 5.12}, "ground_state": {"method": "r²SCAN", "program": "dft", "energy_above_hull_meV_per_atom": 0, "magnetic_order": "none"}, "notes_on_the_results": {"notes": ["The bands are r²SCAN's, corrected by a fit to HSE06's own levels at 62 k-points. Near the edges the fit misses a point that is left out of it by about 3 meV, on average.", "The bands have a gap of 5.12 eV, against a gap of 3.63 eV in r²SCAN with spin–orbit coupling.", "Within 0.3 eV of their bottom, the conduction bands have minima at the zone-boundary point k = (0, 0, 1.5) (one valley). Here k is in the reciprocal axes of the conventional cell. Valleys with a barrier of under 15 meV between them count as one.", "The highest power factor is sought among the dopings of 10¹⁷ to 10²¹ per cm³ that give the coefficient the carriers' own sign, and leave the Fermi level within 0.5 eV of the gap. At 900 K it is still rising at one of those limits."]}, "run_times": {"this_property": ["r²SCAN+SOC single point with band energies (5 atoms, 175 k-points, bands at 85 k-points): 8 s on 16 vCPUs (AMD EPYC).", "r²SCAN+SOC single point with band energies, 2 runs (5 atoms, 175 k-points): 10 s (bands at 20 k-points) and 11 s (bands at 14 k-points) on 4 vCPUs (AMD EPYC).", "Gaussian-process model of a hybrid's correction to the bands, 3 runs: 1 to 2 s each on 4 vCPUs (Intel Xeon), summing to 4 s.", "HSE06+SOC single point with band energies, 2 runs (5 atoms, 80 k-points, light settings): 38 s (bands at 20 k-points) and 43 s (bands at 28 k-points) on 16 vCPUs (AMD EPYC).", "BoltzTraP2, band interpolation and Boltzmann transport (5 atoms, 4 bands, 85 irreducible k-points): 6 s on 4 vCPUs (Intel Xeon).", "BoltzTraP2, band interpolation and search for valleys (5 atoms, 4 bands, 85 irreducible k-points): 3 s on 4 vCPUs (Intel Xeon).", "Together these used 26 vCPU-minutes."]}}